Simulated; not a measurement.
{"series": "Adatoms on Ru(0001) with Ir in a quarter of its top layer", "what_changes": "the adatom", "about": "These values are gathered from the members' own records, and the series may have further members that aren't given here. A pair of members is compared in the methods that have both. The methods disagree on it if two put it in opposite orders, each by more than any stated margin, and it's otherwise too close to tell if one is within that margin. Signs are counted likewise. A percentage is null where the mean size is within the margin. Agreement between methods doesn't show that they're right.", "quantities": [{"quantity": "barrier for hopping, in the easiest direction, in eV", "methods_and_checks": ["Plane-wave PAW in the DFT code. Sites and paths were searched on a learned potential that was corrected to each member's first method, and were converged in every semilocal one, while any hybrid's values are single points. A barrier for hopping is the highest saddle on the lowest route that was found from the adatom's lowest site to a copy of it, less that site's energy. On flat faces, mostly of metals, r²SCAN+rVV10's barriers have a median error of 26% against 87 measurements, which misses our mark of 20%. No strained, capped, alloyed or partly covered metal was among them."], "members": [{"member": "Co", "note": "Its own record lists a doubt.", "r²SCAN+rVV10": 0.2, "PBEsol": 0.309, "RPBE": 0.23}, {"member": "Cu", "note": "Its own record lists a doubt.", "r²SCAN+rVV10": 0.165, "PBEsol": 0.16, "RPBE": 0.137}, {"member": "Mo", "note": "Its own record lists a doubt.", "r²SCAN+rVV10": 0.669, "PBEsol": 0.655, "RPBE": 0.614}, {"member": "Ru", "note": "Its own record lists a doubt.", "r²SCAN+rVV10": 0.365, "PBEsol": 0.617, "RPBE": 0.498}, {"member": "W", "note": "Its own record lists a doubt.", "r²SCAN+rVV10": 0.742, "PBEsol": 0.721, "RPBE": 0.686}], "agreement": {"margin": 0.02, "all methods": {"on_each_member's_sign": {"agree": 5, "disagree": 0}, "on_each_pair's_order": {"agree": 10, "disagree": 0}}, "PBEsol against r²SCAN+rVV10": {"on_each_member's_sign": {"agree": 5, "disagree": 0}, "on_each_pair's_order": {"agree": 10, "disagree": 0}, "mean_difference": 0.0642, "mean_absolute_difference_as_percent_of_the_mean_size": 18.7, "mean_absolute_difference_in_changes_between_members_as_percent_of_their_mean_size": 41.2}, "RPBE against r²SCAN+rVV10": {"on_each_member's_sign": {"agree": 5, "disagree": 0}, "on_each_pair's_order": {"agree": 10, "disagree": 0}, "mean_difference": 0.0048, "mean_absolute_difference_as_percent_of_the_mean_size": 14.1, "mean_absolute_difference_in_changes_between_members_as_percent_of_their_mean_size": 28.5}}}, {"quantity": "adsorption energy, in eV", "methods_and_checks": ["Plane-wave PAW in the DFT code. Sites and paths were searched on a learned potential that was corrected to each member's first method, and were converged in every semilocal one, while any hybrid's values are single points. An adsorption energy is from the clean slab and the free atom, and is negative where the atom binds. Against 26 measured adsorption energies of metal atoms, nearly all on metals, r²SCAN+rVV10's median error is 26% (0.53 eV; always guessing the measured median gives 15%), and it binds too strongly in 21. That misses our mark of 10%."], "members": [{"member": "Co", "note": "Its own record lists a doubt.", "r²SCAN+rVV10": -4.019, "PBEsol": -4.721, "RPBE": -3.482}, {"member": "Cu", "note": "Its own record lists a doubt.", "r²SCAN+rVV10": -3.638, "PBEsol": -3.602, "RPBE": -2.772}, {"member": "Mo", "note": "Its own record lists a doubt.", "r²SCAN+rVV10": -4.964, "PBEsol": -6.004, "RPBE": -4.717}, {"member": "Ru", "note": "Its own record lists a doubt.", "r²SCAN+rVV10": -5.126, "PBEsol": -6.1, "RPBE": -4.644}, {"member": "W", "note": "Its own record lists a doubt.", "r²SCAN+rVV10": -6.752, "PBEsol": -7.55, "RPBE": -6.236}], "agreement": {"margin": 0.02, "all methods": {"on_each_member's_sign": {"agree": 5, "disagree": 0}, "on_each_pair's_order": {"agree": 9, "disagree": 1}}, "PBEsol against r²SCAN+rVV10": {"on_each_member's_sign": {"agree": 5, "disagree": 0}, "on_each_pair's_order": {"agree": 10, "disagree": 0}, "mean_difference": -0.696, "mean_absolute_difference_as_percent_of_the_mean_size": 14.5, "mean_absolute_difference_in_changes_between_members_as_percent_of_their_mean_size": 33.0}, "RPBE against r²SCAN+rVV10": {"on_each_member's_sign": {"agree": 5, "disagree": 0}, "on_each_pair's_order": {"agree": 9, "disagree": 1}, "mean_difference": 0.53, "mean_absolute_difference_as_percent_of_the_mean_size": 10.8, "mean_absolute_difference_in_changes_between_members_as_percent_of_their_mean_size": 17.6}}}]}